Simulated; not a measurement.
{"formula": "TbIrSi3", "space_group": "I4mm", "property": "Mössbauer parameters", "of": {"nucleus": "193Ir"}, "method": {"name": "r²SCAN", "program": "our DFT code", "known_error": "These runs use's own PAW data, which differ from the ground state's."}, "notes": ["Spin–orbit coupling is left out, which can move the gradients at and beside Ir. In our tests it moved some heavy elements' by next to nothing, and Bi's in Bi₂Se₃ by over half.", "The remaining notes are on the crystal's structure and ground state.", "Tb is calculated as trivalent, with its 4f electrons held in the core, so their moment and levels are left out. Its PAW file is pslibrary's, regenerated with an added f projector that was set by agreement with VASP.", "The ground state's values with spin–orbit coupling are our DFT code's without it, plus the changes that VASP finds in r²SCAN, since our DFT code can't add it with our PAW files that hold 4f electrons in the core."], "values": {"sites": {"Ir": {"isomer_shift_mm_per_s": 0.79, "quadrupole_splitting_mm_per_s": -1.51, "Vzz_1e21_V_per_m2": -9.76, "asymmetry": 0, "Vzz_axis": "along c (towards a neighbouring Si)"}}}, "structure": {"cell": {"a": 4.176, "c": 9.78}, "sites": [["Tb", "2a", 0, 0, 0], ["Ir", "2a", 0, 0, 0.3447], ["Si", "2a", 0, 0, 0.5824], ["Si", "4b", 0, 0.5, 0.2327]], "relaxed_in": "r²SCAN", "starting_structure": "a calculated one from the Materials Project"}, "ground_state": {"method": "r²SCAN", "program": "our DFT code", "energy_above_hull_meV_per_atom": 0, "magnetic_order_without_4f_moments": "none"}, "notes_on_the_results": {"notes": ["The parameters are for atoms at rest. Velocities are for the γ ray of 73 keV. The splitting has the sign of eQVzz, for the ground level's tabulated quadrupole moment Q of +751 mb (Stone, IAEA, INDC(NDS)-0833, 2021).", "By Löwdin's projections in our DFT code, Ir's d orbitals hold 8.14 electrons, and dxy + dx²−y² − (dxz + dyz)/2 − dz² is −0.03, with z along the axis of Vzz. These counts move charge from anions to cations, so they compare only between sites with like neighbours, and to about 0.03 electron. A positive imbalance makes Vzz more positive, but uneven p orbitals, which aren't counted, often outweigh it.", "The isomer shift is against Ir metal, from the density at the nucleus by a straight line that is fitted to the measured shifts of 7 sites. So few sites make the known error itself unsure, and five of them are complex ions, which we calculated in salts of our own choice. Any hyperfine field from the 4f moments of Tb is left out."]}, "run_times": {"this_property": ["Our DFT code, r²SCAN single point with electric field gradients (5 atoms, 4,800 k-points): 75 s on 4 vCPUs (Intel Xeon).", "Our DFT code, r²SCAN single point with electric field gradients on a coarser k-mesh as a check (5 atoms, 2,025 k-points): 32 s on 4 vCPUs (Intel Xeon).", "Our DFT code, r²SCAN single point (5 atoms, 1,125 k-points): 10 s on 4 vCPUs (AMD EPYC).", "Together these used 7.8 vCPU-minutes."]}}